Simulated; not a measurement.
{"formula": "Ni8Ir", "space_group": "I4/mmm", "property": "magnetic ground state among collinear orders", "method": {"name": "r²SCAN", "program": "dft", "known_error": "On metals of V to Ni other than oxides and halides in our tests, it told rightly whether a magnet has a net moment or is an antiferromagnet in 82 of 96, made strong magnets' net moments 14% too large on average, and gave moments to 13 of 22 that have no magnetic order. Its competing phases and elements may have used one too. Put on one zero, their energies agreed within 0.13 meV per atom in nine of ten, but about one magnetic run in fifty ended in another state."}, "notes": ["The moments are spins alone, and a site's is that within a sphere whose radius is about 0.4 of its atom's shortest bond.", "A label such as Ni1 counts that element's sites, in the structure's order.", "The values with spin–orbit coupling rest on a further run, with no atom moved and the spins started along c. All the others leave it out.", "Moments that are too large can reverse the polarisation's sign, as they do in iron.", "In our tests r²SCAN made most magnetic metals' net moments too large, a few by over half. A weak moment can be several times too large, and even a large one may not be real.", "The magnetic orders were compared without spin–orbit coupling, which is strong on Ir, and can change which is lowest."], "caution": "Some of these results are doubtful; see the notes after them.", "values": {"magnetic_order": "ferromagnetic", "kind_of_order_is_decided_in_this_method": true, "net_moment_μB_per_formula_unit": 7.23, "magnetisation_T": 0.85, "site_moments_μB": {"Ni1": 0.84, "Ni2": 0.87, "Ir": 0.9}, "spin_polarisation_at_fermi_level_percent": -69, "with_spin_orbit": {"sizes_of_spin_moments_μB": {"Ni": 0.86, "Ir": 0.88}, "net_spin_moment_μB_per_formula_unit": 7.24}, "without_it_on_the_same_k_points": {"sizes_of_spin_moments_μB": {"Ni": 0.88, "Ir": 0.93}, "net_spin_moment_μB_per_formula_unit": 7.41}, "list_of_orders": [{"order": "parallel spins", "energy_meV_per_magnetic_atom": 0}, {"order": "spins opposed in all of the Ni1–Ni1 pairs at 2.48 Å (0.3 to 0.7 μB on Ni)", "energy_meV_per_magnetic_atom": 80}, {"order": "spins opposed in half of the Ni1–Ni1 pairs at 2.48 Å (0.5 μB on Ni and 0.2 μB on Ir)", "energy_meV_per_magnetic_atom": 80}, {"order": "parallel spins (0.1 μB on Ni and 0.1 μB on Ir)", "energy_meV_per_magnetic_atom": 95}]}, "structure": {"cell": {"a": 7.481, "c": 3.551}, "sites": [["Ni", "8h", 0.3318, 0.3318, 0], ["Ni", "8i", 0.3359, 0, 0], ["Ir", "2a", 0, 0, 0]], "relaxed_in": "r²SCAN", "starting_structure": "a calculated one from the Alexandria database"}, "ground_state": {"method": "r²SCAN", "program": "dft", "energy_above_hull_meV_per_atom": 10}, "notes_on_the_results": {"notes": ["By their coarse meshes of k-points, the list's energies can be several meV off.", "The polarisation is averaged over about 0.1 eV, and is negative since it favours the minority spin.", "This is the lowest state found from 11 collinear starts. The list's distances and energies, per Ni or Ir atom, are from rougher runs with fewer k-points, on the structure relaxed from parallel spins. With the two compared states relaxed and with the full k-points, the best other state lies 80 meV per Ni or Ir atom higher. The list leaves out the state without moments, which lies at +95."]}}